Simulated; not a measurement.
{"formula": "TlInGa2Br8", "space_group": "I-4m2", "property": "refractive index and optical absorption", "method": {"name": "r²SCAN+rVV10 by independent particles, moved to HSE06's gap, without excitons, local fields, phonons or spin–orbit coupling", "program": "dft", "known_error": "In our tests on 54 crystals with direct gaps over 1.2 eV, it missed the refractive index measured below the gap by 3% on average, while Abbe numbers were about a quarter too high, and absorption near the edge was often only half the measured."}, "notes": ["If p, d or f levels of Tl form a band edge, spin–orbit coupling mixes them, which can shrink the spread between polarisations.", "The onsets share the error of HSE06's gap. In our tests on ten halides of Tl or Pb, HSE06 without spin–orbit coupling missed the measured gap by 0.3 eV on average, either way.", "In our tests on five halides of Tl or Pb, HSE06's gap with the coupling was 0.4 to 1.0 eV narrower than the measured one.", "Coordinates of k are in the reciprocal axes of the conventional cell.", "The remaining notes are on the crystal's structure and ground state.", "Without spin–orbit coupling, the gap in r²SCAN+rVV10 of a halide of Tl or Pb is typically about 10% too narrow.", "With spin–orbit coupling a gap in r²SCAN+rVV10 is usually too narrow, so it needn't be nearer the real one than the gap without."], "caution": "Some of these results are doubtful; see the notes after them.", "structure": {"cell": {"a": 10.2, "c": 8.393}, "sites": [["Tl", "2a", 0, 0, 0], ["In", "2c", 0, 0.5, 0.25], ["Ga", "2b", 0, 0, 0.5], ["Ga", "2d", 0, 0.5, 0.75], ["Br", "8i", 0.1853, 0, 0.6647], ["Br", "8i", 0.3163, 0, 0.0837]], "relaxed_in": "r²SCAN+rVV10", "starting_structure": "a calculated one from the Alexandria database"}, "values": {"refractive_index_at_long_wavelengths": 1.94, "electronic_permittivity": 3.78, "refractive_index_at_589_nm": 2.03, "refractive_index_at_589_nm_by_polarisation": {"across c": 2.04, "along c": 2.01}, "birefringence_at_long_wavelengths": 0.002, "birefringence_at_589_nm": 0.023, "abbe_number": 14, "onset_of_direct_absorption_at_1_per_μm_eV": 3.38, "onset_above_band_gap_eV": 0.0, "onset_of_direct_absorption_at_10_per_μm_eV": 3.51, "direct_absorption_at_589_nm_per_μm": 0, "efficiency_of_an_ideal_solar_cell_0.5_μm_thick_by_direct_absorption_percent": 1.8}, "ground_state": {"method": "r²SCAN+rVV10", "program": "dft", "energy_above_hull_meV_per_atom": 41, "magnetic_order": "none"}, "notes_on_the_results": {"notes": ["Every transition is moved up by 0.53 eV, which makes the least direct gap 3.38 eV, as in HSE06. That is also its band gap.", "The transition across r²SCAN+rVV10's least direct gap, at the zone-boundary point k = (0.5, 0.5, 0), is allowed: its Kane energy 2|p|²/m is 2.23 eV, as a mean over polarisations (3.3 across c and 0.00 along c).", "Some polarisation reaches 1 per μm at 3.38 eV, and at 3.54 eV all of them do, a spread of 0.16 eV. By axis, it is first reached at 3.38 eV across c and 3.54 eV along c.", "Up to 10 eV, the mean ε₂, smoothed by 0.1 eV, has 6 peaks, of which the lowest in energy and the most prominent are 1.7 at 3.8 eV, 3.4 at 5.3 eV, 5.4 at 6.7 eV and 3.7 at 8.3 eV.", "Spin–orbit coupling, which is left out, narrows the least direct gap by 0.16 eV, and may move the onsets by as much."]}, "run_times": {"this_property": ["HSE06 single point with band energies (12 atoms, 3×3×3 k-mesh, bands at 4 k-points): 22 s on 16 vCPUs (Intel Xeon).", "r²SCAN+rVV10 single point with independent-particle optics (12 atoms, 45 k-points, 128 bands, k·p interpolation between the k-points): 42 s on 4 vCPUs (Intel Xeon).", "r²SCAN+rVV10 single point with independent-particle optics (12 atoms, 45 k-points, 1 k-point for the optics, 30 empty bands): 32 s on 4 vCPUs (Intel Xeon).", "Together these used 11 vCPU-minutes."]}}